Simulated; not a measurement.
{"step": "Al(C2H5)Br* → AlBr* + C2H5*", "face": "D0₂₃-ZrAl₃(110)", "about": "Part of a network of reactions for the thermal atomic layer deposition of ZrAl3 on itself. The slab was cut from the crystal at rev-vdW-DF2's lattice (a = 4.007, c = 17.296 Å), and is 8.6 Å thick, with its lowest 57% of atoms held and Al outermost. In rev-vdW-DF2 it had the lowest surface energy of 26 endings of 5 low-index faces that aren't polar, each in its smallest cell, at chemical potentials midway between those of the film's equilibria with its two neighbouring solids. In rev-vdW-DF2's tests of this slab with Cl, CO and an adatom, a finer k-mesh than the energies' moved an energy of adsorption by up to 0.03 eV (1.9%), a wider cell (where the site was the same) by 0.01 eV (0.7%), and more held layers by 0.05 eV (3.6%), where the percentages are of those energies' mean size. The film is taken to be this form of the crystal, though it may grow in another, or be amorphous.", "method": "Plane-wave PAW DFT in our DFT code. rev-vdW-DF2 made the structures and vibrations, from starts that learned potentials proposed, and r²SCAN+rVV10, optB88-vdW and RPBE are single points on those structures. optB88-vdW is close kin to rev-vdW-DF2, so their agreement shows little, and RPBE has no dispersion, so it binds large fragments too weakly. A star marks what is adsorbed. Each fragment is alone in its cell on a clean face, where a film that grows is crowded and rough. Energies are electronic, with no zero-point energy unless they say so. The slab is Al66Zr18, with its lowest 48 atoms held, in a cell of 1.47 nm² by 27.5 Å, with a dipole correction. Its k-mesh is 2×2 shifted for structures and 3×3 shifted for energies, which are extrapolated from a Gaussian smearing of 0.2 eV. Each energy had a search for lower electronic states. rev-vdW-DF2's also tested for a magnet, and the other methods have spin only where it found one. Wavenumbers are with the slab held still, so by the reduced mass the stretch of a bond to one of its atoms is too low, by up to about half where that atom is much the lighter. Reactants and products are each at their lowest found, and apart, from runs that aren't among those timed here. Atoms count as bonded within 1.22 times the sum of their covalent radii plus 0.1 Å, and hollows of different stacking aren't told apart.", "search": "The learned potential PET-MAD began 18 scans and 40 guesses with the bonds half made, and refined the lowest, which it also tried at 24 other places. Another learned potential climbed from 32 copies of the lowest tops. DFT tried 4 of the lowest paths, and a lower one may exist. Moves between sites and conformers are taken to be faster than the step. One calculator jumped between all these structures, which is the likely cause of any warning on its trajectory's energy.", "known_errors": ["Against 15 barriers of small molecules on Ru, Rh, Ir and NiAl, derived from measurements (three are those of functionals that match molecular beams, one of them RPBE), the mean absolute error was 0.41 eV (46% of the mean size) in rev-vdW-DF2, 0.50 (55%) in r²SCAN+rVV10, 0.35 (39%) in optB88-vdW and 0.16 (18%) in RPBE. On average rev-vdW-DF2 put the 7 from the gas 0.56 eV (77%) too low, the 5 splittings on the surface 0.29 eV (31%) too low and the 3 recombinations 0.28 eV (22%) too high. In rev-vdW-DF2, 29 differences between them of over 0.2 eV (0.87 on average) were 58% off, and 86% had the right sign. So rev-vdW-DF2 missed our pass mark (0.2 eV and 25%, with differences under 50% off and 85% right in sign). RPBE met it. Trends between faces are barely tested. No measured case had a halogen, a precursor or a large ligand, or was on Mo or a silicide.", "In all 26 whole reactions that were checked against tabulated enthalpies (of metal halides, carbonyls and RuO₄), all four methods put the way from the gaseous precursor to the film too far uphill, by a mean 1.6 to 1.9 eV a molecule (47% to 57% of the mean size). Their spread doesn't show this error, and how it's shared among the steps is unknown.", "A random 162 steps were searched again on PET-MAD alone, about three times as hard and from another seed. In rev-vdW-DF2 its top was over 0.1 eV lower (about 14% of a typical barrier) in 24, and that much higher in 11. Only 10 of the lower ones were converged saddles that lead to the products, and those were at most 0.5 eV lower.", "As a test of the program alone, VASP made r²SCAN+rVV10 single points on the same structures for 1099 steps of smaller fragments without spin. Its barriers differed from our DFT code's by a mean 0.004 eV (0.6% of their mean size), and by at most 0.03."], "outcome": "The top is a saddle that was converged on DFT's forces, with a negative curvature along its mode. DFT relaxations from its two sides gave the structures before and after it. Those could stop at 0.05 eV/Å, so either may be a shelf and no true minimum.", "top_above_the_reactants_eV": {"rev-vdW-DF2": 0.42, "r²SCAN+rVV10": 0.4, "optB88-vdW": 0.43, "RPBE": 0.48, "range": "0.08 eV, 18% of their mean size (0.03 eV without RPBE)"}, "reaction_energy_eV": {"rev-vdW-DF2": 0.4, "r²SCAN+rVV10": 0.38, "optB88-vdW": 0.4, "RPBE": 0.32, "range": "0.08 eV, 21% of their mean size (0.02 eV without RPBE)", "signs": "agree"}, "rates": {"about": "By transition-state theory, at kT/h over the highest in free energy of the top and the two sides, with no tunnelling, diffusion or count of equivalent paths. Where two fragments meet, a constant is per site, and is to be multiplied by both coverages. The adsorbate's atoms vibrate harmonically on a rigid slab, with imaginary modes and those under 50 cm⁻¹ raised to that, which understates the entropy of what is loosely bound.", "°C": [200, 300, 400], "forward": {"rev-vdW-DF2_zero_point_change_to_the_top_eV": -0.02, "rev-vdW-DF2_prefactor_over_the_top_at_300_°C_per_s": "1.3e+12", "log10_rate_constant_per_s": {"rev-vdW-DF2": [7.9, 8.7, 9.2], "r²SCAN+rVV10": [8.1, 8.8, 9.3], "optB88-vdW": [7.8, 8.6, 9.1], "RPBE": [7.3, 8.2, 8.8], "range": [0.8, 0.6, 0.5], "range_without_RPBE": [0.3, 0.2, 0.2]}}, "backward": {"rev-vdW-DF2_zero_point_change_to_the_top_eV": -0.02, "rev-vdW-DF2_prefactor_over_the_top_at_300_°C_per_s": "9.9e+11", "log10_rate_constant_per_s": {"rev-vdW-DF2": [12.0, 12.0, 12.0], "r²SCAN+rVV10": [11.9, 11.9, 11.9], "optB88-vdW": [11.8, 11.8, 11.9], "RPBE": [10.4, 10.7, 10.9], "range": [1.6, 1.3, 1.1], "range_without_RPBE": [0.2, 0.2, 0.1]}}}, "in_rev-vdW-DF2": {"apart": {"Al(C2H5)Br*": "Al to 4 Al and 1 Zr; Br to 1 Al", "AlBr*": "Al to 5 Al", "C2H5*": "C to 1 Al"}, "along_the_path": {"before": {"eV_against_the_top_on_the_structures_mesh": -0.4, "parting_Al1–C3_Å": 1.99, "bonded": "Al to 4 Al and 1 Zr; Br to 1 Al"}, "top": {"eV_against_the_top_on_the_structures_mesh": 0.0, "parting_Al1–C3_Å": 2.47, "bonded": "Al to 4 Al and 1 Zr; C to 1 Al"}, "after": {"eV_against_the_top_on_the_structures_mesh": -0.1, "parting_Al1–C3_Å": 3.44, "bonded": "Al to 3 Al and 1 Zr; C to 1 Al"}}, "at_the_top": {"bonds_to_the_slab_Å": {"Al1–Al(s)": [2.68, 2.87, 3.08, 3.15], "Al1–Zr(s)": [2.69], "C3–Al(s)": [2.11]}, "own_bonds_Å": {"Al1–Br2": 2.31, "Al1–C3": 2.47, "C3–H4": 1.11, "C3–H5": 1.11, "C3–C6": 1.53, "C6–H7": 1.1, "C6–H8": 1.1, "C6–H9": 1.1}, "bader_charge_e": -0.82, "bader_charges_e": {"Al1": 0.74, "Br2": -0.77, "C3": -0.78, "H4": -0.02, "H5": 0.02, "C6": 0.03, "H7": -0.02, "H8": 0.01, "H9": -0.03}, "work_function_eV": {"clean": 4.21, "with_it": 4.27}, "d_band_centre_of_the_bonded_atoms_when_clean_eV": 1.24, "largest_move_of_a_slab_atom_Å": 0.21, "wavenumbers_cm-1": "68i 22 49 71 97 120 128 140 212 225 380 425 493 858 934 978 1153 1182 1366 1388 1419 1439 2860 2897 2910 2956 2981", "structure_Å": "Al1 0.00 0.00 1.20; Br2 -1.23 0.29 3.14; C3 2.21 -0.24 2.28; H4 1.42 -0.77 2.85; H5 3.08 -0.89 2.48; C6 2.45 1.15 2.90; H7 1.68 1.88 2.62; H8 2.49 1.11 4.00; H9 3.41 1.57 2.55; Zr(s) -0.08 -0.02 -1.49; Al(s) 2.43 -0.51 0.20; Al(s) 0.42 -2.57 0.00; Al(s) -2.71 0.52 -0.32; Al(s) -0.67 2.59 -0.31"}}, "run_times": ["a search for a fragment's poses with the learned potential PET-MAD (93 atoms): 462 s on 16 vCPUs (AMD EPYC).", "a search for a step's saddles with the learned potential PET-MAD (93 atoms): 810 s on 16 vCPUs (AMD EPYC).", "rev-vdW-DF2 search for a saddle and its ends in our DFT code, with the learned potential PET-MAD choosing the steps, 2 runs (93 atoms): 308 to 872 s each on 16 vCPUs (AMD EPYC).", "rev-vdW-DF2 relaxation of a slab in our DFT code (84 atoms): 34 s on 16 vCPUs (Intel Xeon).", "rev-vdW-DF2 single point on a slab in our DFT code, with a search for lower electronic states, 3 runs (84 to 93 atoms): 20 to 692 s each on 16 vCPUs (AMD EPYC, Intel Xeon).", "r²SCAN+rVV10 single point on a slab in our DFT code, with a search for lower electronic states, 2 runs (84 to 93 atoms): 112 to 356 s each on 16 vCPUs (AMD EPYC, Intel Xeon).", "optB88-vdW single point on a slab in our DFT code, with a search for lower electronic states, 2 runs (84 to 93 atoms): 52 to 71 s each on 16 vCPUs (AMD EPYC).", "RPBE single point on a slab in our DFT code, with a search for lower electronic states, 2 runs (84 to 93 atoms): 30 to 41 s each on 16 vCPUs (AMD EPYC).", "searches for saddles and their ends with a learned potential, and not DFT (93 atoms): 45 s on one shared H100.", "rev-vdW-DF2 force constants of an adsorbate by finite differences in our DFT code, 2 runs (93 atoms): 878 to 955 s each on 16 vCPUs (Intel Xeon)."]}